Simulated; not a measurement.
{"material": "amorphous SiO₂/largely crystalline HfO₂ with an oxide layer of 75% Gd and 25% Zr", "family": "dipole layers between amorphous silica and largely crystalline hafnia", "design": {"dopant": "Zr", "codopant": "Gd", "share": 75}, "added_cations_1e14_per_cm2": {"Gd": 5.44, "Zr": 1.81}, "method": "Learned potentials made this structure. NEP89 quenched the two films, and PET-MAD relaxed them, and then, with every mass set to 25 u, melted the middle of the stack at 5000 K, held it at 3200 K for 4.5 ps, cooled it to 1400 K in 9 ps and then to 100 K, and relaxed it. r²SCAN in VASP at 420 eV (PAW, Γ point, dipole correction) then relaxed it for up to 12 steps, towards 0.12 eV/Å. Atoms tagged 0 stayed where the potentials put them, and those tagged 2 moved as one body. A threshold shift is the vacuum step of a blank, which is the same stack with a layer of HfO₂, less this stack's. The learned potential is poor for open 4f shells, so it melted Y in place of Gd, and only the DFT relaxation tells the two apart. There Gd is trivalent, with its 4f electrons held in the core, so their levels are left out of the gap. Our DFT code has no PAW file of Eu, Gd or Yb with 4f in the core, so VASP calculated these cells. The undoped ones are our DFT code's.", "check_against_measurements": "This method missed its check: for six elements, differences between mean shifts were 0.32 V off, where 0.25 was allowed and predicting no change gives 0.44. That supports a large change's direction, and not its size. The other quantities are unchecked. Measured with Gd alone, in other stacks: about −0.35 V from a cap of unknown dose, though +0.11 V without the gate's silicon overlayer (Caraveo-Frescas et al., Applied Physics Letters, 2012). No measured shift was compared for Zr.", "limits": "There is no silicon channel, gate metal or fixed charge, and the layer was put at the interface by hand. The potentials have no explicit long-range electrostatics. PET-MAD's energies favour large dipoles more than r²SCAN's do, so it probably exaggerates differences between layers. The slab's free faces can set its gap. The melt's height is fixed by an assumed volume for each oxide, which the added thickness mostly repeats.", "note": "This is one small glass. Its step scatters from glass to glass by 0.6 to 1.2 V, depending on the layer, so only the mean of many is a prediction. A state's shares are of its weight inside VASP's PAW spheres, and another division would give other shares.", "zero_of_the_shifts": "The blank only adds HfO₂ to HfO₂, which should shift nothing, yet its vacuum step lies 0.26 ± 0.05 V from that of the stack with no layer, for an unknown cause. So the zero of these shifts is unsure by about that much, and those from the blank were mostly more negative than the measured ones. This layer's mean shift is negative from the blank and positive from the stack with no layer, so the calculation doesn't show which way it moves a threshold.", "threshold_shift_of_all_cells_V": {"mean": -0.244, "standard_error": 0.07, "cells": 128, "mean_from_the_stack_with_no_layer": 0.021}, "r2SCAN": {"vacuum_step_hafnia_less_silica_eV": -2.461, "slab_gap_eV": 2.818, "highest_filled_state_shares": {"Si": 0.01, "O": 0.96, "Hf": 0.0, "Zr": 0.0, "Gd": 0.03}, "lowest_empty_state_shares": {"Si": 0.0, "O": 0.23, "Hf": 0.76, "Zr": 0.0, "Gd": 0.01}, "threshold_shift_V": 0.544, "largest_force_left_eV_per_angstrom": 0.396, "dopants": {"Gd": {"effective_coordination_number": 4.71, "oxygen_bond_angstrom": 2.267, "share_of_its_oxygens_on_Si": 0.35, "share_of_its_oxygens_on_Hf": 0.45}, "Zr": {"effective_coordination_number": 4.84, "oxygen_bond_angstrom": 2.06, "share_of_its_oxygens_on_Si": 0.27, "share_of_its_oxygens_on_Hf": 0.64}}, "Si_O_Si_bridges": 43, "oxygens_on_one_Si": 10, "O_O_bonds": 0}, "structure_from_the_learned_potentials": {"cell_angstrom": [10.5, 10.5, 29.0], "elements": "Si Si O O Si O Si O O O O O Si O O O Si O O O O Si O O Si O O O O O Si O O O O O O Si O O Si O O O Si O O O O O O Si O Si O O O Si O Si Si O Si Si Si Si Si O Si O Si O O O O Hf O Hf O O Hf O O Hf Hf Hf O Hf Hf O Hf O O O O O O O O Hf Hf O O O Hf Hf O Hf O O O O O Hf O O Hf Hf O O O Hf O O O O O Hf O O O Hf Hf O O O O Hf Hf Hf O O O O O Zr O O O O O Gd Gd Gd O O O Zr Gd O Gd O O Gd O", "tags": "111011001010100101001111001110011000111011100111001000000111101000000110222122221111121121111222212122212212221121122211112111211122212211212121111111111111111111111", "positions_angstrom": [[9.908, 7.18, 11.487], [0.865, 4.382, 11.429], [9.442, 7.514, 9.969], [8.092, 8.083, 7.638], [0.236, 2.844, 8.934], [7.11, 5.917, 14.375], [3.524, 4.917, 7.664], [3.116, 3.634, 6.719], [4.836, 0.096, 10.591], [4.098, 6.416, 5.172], [2.291, 4.627, 12.128], [0.769, 2.7, 5.743], [1.468, 9.568, 11.902], [2.774, 8.664, 6.142], [2.64, 6.227, 7.305], [7.419, 1.78, 9.78], [5.498, 5.743, 5.804], [0.636, 4.134, 9.834], [1.29, 6.825, 5.216], [4.812, 10.078, 5.736], [4.544, 8.196, 9.787], [3.134, 5.808, 12.836], [10.495, 5.703, 11.708], [3.848, 2.76, 11.057], [6.309, 0.128, 5.93], [5.06, 5.32, 7.311], [5.556, 8.22, 12.441], [3.628, 6.736, 11.601], [3.425, 4.399, 9.161], [6.863, 2.955, 7.373], [2.055, 2.389, 6.699], [4.99, 2.074, 8.749], [9.68, 6.138, 14.692], [10.346, 6.828, 7.557], [1.585, 2.335, 8.257], [8.13, 5.674, 8.651], [0.55, 8.247, 11.887], [7.525, 2.582, 11.209], [5.887, 4.16, 9.724], [6.619, 6.899, 5.748], [10.218, 1.667, 11.545], [10.218, 1.697, 9.937], [2.158, 6.371, 14.057], [3.594, 10.123, 8.171], [2.75, 7.057, 5.911], [7.986, 4.166, 10.939], [4.523, 5.476, 13.607], [0.459, 0.35, 12.057], [6.418, 1.572, 5.171], [9.166, 7.465, 5.316], [8.686, 1.768, 12.055], [3.431, 10.082, 6.565], [10.021, 4.987, 5.806], [7.791, 7.989, 6.031], [2.642, 0.963, 6.201], [6.151, 4.342, 5.197], [6.517, 0.387, 7.515], [5.07, 7.418, 11.127], [2.402, 9.703, 10.587], [3.864, 9.685, 9.734], [4.499, 3.29, 9.713], [9.66, 3.036, 7.726], [7.1, 5.191, 9.932], [9.029, 7.041, 8.477], [10.364, 6.546, 5.946], [6.956, 3.012, 5.74], [6.589, 1.735, 8.4], [8.534, 3.008, 5.344], [9.867, 3.431, 6.151], [0.39, 3.007, 12.181], [8.392, 6.884, 14.065], [7.341, 9.453, 5.478], [6.045, 7.432, 23.823], [8.437, 9.181, 21.816], [3.237, 0.431, 23.771], [2.193, 9.146, 15.274], [5.716, 2.182, 22.012], [9.854, 0.428, 22.301], [6.044, 0.432, 23.823], [3.188, 9.183, 21.814], [0.473, 7.36, 18.317], [5.022, 4.233, 16.079], [2.109, 4.007, 19.906], [3.098, 2.174, 19.656], [0.574, 4.046, 18.483], [7.188, 9.181, 23.401], [2.016, 7.338, 19.705], [8.548, 2.297, 19.603], [4.603, 7.432, 22.296], [6.927, 9.437, 18.542], [2.857, 9.289, 19.716], [9.9, 3.801, 20.143], [6.823, 1.56, 19.203], [5.716, 5.681, 22.011], [3.187, 2.183, 21.814], [0.795, 0.428, 23.827], [3.187, 5.685, 21.814], [1.744, 2.407, 17.98], [8.485, 3.932, 23.775], [6.501, 5.32, 20.017], [1.94, 5.679, 23.401], [6.044, 3.933, 23.825], [0.465, 9.18, 22.013], [1.286, 9.264, 18.321], [7.19, 5.681, 23.402], [1.94, 2.179, 23.401], [7.712, 3.431, 15.489], [7.189, 2.18, 23.402], [0.795, 3.93, 23.829], [3.236, 3.931, 23.769], [7.129, 7.219, 19.736], [4.44, 7.444, 20.194], [8.437, 2.183, 21.817], [5.625, 7.833, 18.428], [1.842, 0.416, 16.194], [3.237, 7.432, 23.772], [9.852, 7.429, 22.302], [4.604, 3.932, 22.297], [4.361, 0.465, 20.155], [6.484, 0.21, 16.403], [2.084, 5.524, 17.84], [3.249, 5.681, 19.575], [0.465, 5.679, 22.015], [1.826, 0.623, 19.726], [0.93, 3.748, 15.758], [10.105, 5.621, 17.543], [0.464, 2.18, 22.016], [5.545, 0.549, 18.168], [4.718, 4.121, 20.242], [9.24, 8.499, 17.861], [0.796, 7.429, 23.826], [1.941, 9.178, 23.4], [9.853, 3.929, 22.302], [6.48, 7.406, 16.688], [8.486, 7.432, 23.776], [8.486, 0.43, 23.774], [9.882, 7.532, 20.138], [8.509, 8.914, 19.723], [4.604, 0.433, 22.298], [0.668, 0.613, 17.839], [5.715, 9.182, 22.01], [9.405, 0.362, 19.884], [8.437, 5.684, 21.816], [8.007, 8.339, 14.744], [6.287, 2.463, 12.246], [7.972, 9.403, 16.47], [1.077, 7.719, 16.251], [3.959, 8.592, 15.488], [9.519, 0.307, 16.406], [5.228, 5.791, 18.465], [6.348, 6.464, 10.633], [5.46, 7.477, 14.43], [9.507, 2.459, 15.652], [6.843, 5.03, 16.786], [9.73, 2.445, 17.89], [8.653, 7.243, 12.506], [7.525, 4.151, 18.894], [0.882, 5.786, 15.551], [5.844, 3.756, 14.072], [4.233, 2.036, 17.941], [4.384, 1.214, 12.299], [2.312, 9.626, 13.3], [4.205, 2.254, 14.295], [3.27, 2.867, 16.116], [4.233, 9.301, 18.218]]}, "structure_after_r2SCAN": {"cell_angstrom": [10.5, 10.5, 29.0], "elements": "Si Si O O Si O Si O O O O O Si O O O Si O O O O Si O O Si O O O O O Si O O O O O O Si O O Si O O O Si O O O O O O Si O Si O O O Si O Si Si O Si Si Si Si Si O Si O Si O O O O Hf O Hf O O Hf O O Hf Hf Hf O Hf Hf O Hf O O O O O O O O Hf Hf O O O Hf Hf O Hf O O O O O Hf O O Hf Hf O O O Hf O O O O O Hf O O O Hf Hf O O O O Hf Hf Hf O O O O O Zr O O O O O Gd Gd Gd O O O Zr Gd O Gd O O Gd O", "tags": "111011001010100101001111001110011000111011100111001000000111101000000110222122221111121121111222212122212212221121122211112111211122212211212121111111111111111111111", "positions_angstrom": [[10.164, 7.407, 11.332], [0.892, 4.492, 11.389], [9.601, 7.638, 9.851], [8.092, 8.083, 7.638], [0.25, 2.885, 8.917], [7.476, 6.511, 14.233], [3.524, 4.917, 7.664], [3.116, 3.634, 6.719], [5.195, 0.202, 10.463], [4.098, 6.416, 5.172], [2.326, 4.626, 12.094], [0.769, 2.7, 5.743], [1.715, 9.773, 11.925], [2.774, 8.664, 6.142], [2.64, 6.227, 7.305], [7.542, 1.771, 9.686], [5.498, 5.743, 5.804], [0.636, 4.18, 9.823], [1.29, 6.825, 5.216], [4.812, 10.078, 5.736], [4.745, 8.32, 9.701], [3.473, 5.69, 12.493], [10.659, 5.897, 11.617], [3.863, 2.7, 11.059], [6.309, 0.128, 5.93], [5.06, 5.32, 7.311], [5.452, 8.165, 12.405], [3.758, 6.605, 11.196], [3.432, 4.395, 9.168], [6.863, 2.955, 7.373], [2.055, 2.389, 6.699], [5.004, 2.125, 8.733], [10.075, 6.484, 14.41], [10.346, 6.828, 7.557], [1.585, 2.335, 8.257], [8.13, 5.674, 8.651], [0.884, 8.412, 11.706], [7.625, 2.522, 11.116], [5.886, 4.198, 9.792], [6.619, 6.899, 5.748], [10.306, 1.756, 11.573], [10.285, 1.77, 9.976], [2.92, 6.471, 13.886], [3.594, 10.123, 8.171], [2.75, 7.057, 5.911], [8.04, 4.138, 10.931], [4.933, 5.224, 12.982], [0.653, 0.511, 12.086], [6.418, 1.572, 5.171], [9.166, 7.465, 5.316], [8.764, 1.761, 12.048], [3.431, 10.082, 6.565], [10.021, 4.987, 5.806], [7.791, 7.989, 6.031], [2.642, 0.963, 6.201], [6.151, 4.342, 5.197], [6.517, 0.387, 7.515], [5.187, 7.426, 10.989], [2.776, 10.006, 10.724], [4.122, 9.824, 9.689], [4.512, 3.303, 9.737], [9.66, 3.036, 7.726], [7.147, 5.18, 9.932], [9.029, 7.041, 8.477], [10.364, 6.546, 5.946], [6.956, 3.012, 5.74], [6.589, 1.735, 8.4], [8.534, 3.008, 5.344], [9.867, 3.431, 6.151], [0.33, 3.176, 12.246], [8.797, 7.384, 13.878], [7.341, 9.453, 5.478], [6.674, 8.056, 23.409], [9.066, 9.805, 21.402], [3.866, 1.055, 23.357], [2.665, 9.764, 15.356], [6.345, 2.806, 21.598], [10.483, 1.052, 21.887], [6.673, 1.056, 23.41], [3.817, 9.806, 21.4], [0.979, 8.05, 17.929], [5.506, 4.967, 15.629], [2.746, 4.593, 19.562], [3.667, 2.708, 19.303], [1.226, 4.621, 18.113], [7.818, 9.805, 22.987], [2.63, 7.892, 19.143], [9.154, 2.955, 19.19], [5.232, 8.056, 21.883], [7.496, 10.102, 18.187], [3.506, 9.828, 19.291], [10.54, 4.409, 19.764], [7.448, 2.199, 18.774], [6.345, 6.305, 21.597], [3.816, 2.806, 21.4], [1.424, 1.052, 23.413], [3.816, 6.309, 21.4], [2.291, 2.926, 17.76], [9.114, 4.556, 23.361], [7.13, 5.969, 19.629], [2.57, 6.302, 22.988], [6.674, 4.556, 23.411], [1.094, 9.804, 21.6], [2.04, 9.854, 17.656], [7.819, 6.305, 22.988], [2.569, 2.803, 22.987], [8.234, 3.854, 15.193], [7.818, 2.804, 22.988], [1.424, 4.553, 23.415], [3.865, 4.555, 23.356], [7.733, 7.873, 19.366], [5.017, 8.094, 19.783], [9.066, 2.806, 21.403], [6.24, 8.48, 18.041], [2.281, 1.21, 15.868], [3.866, 8.056, 23.359], [10.482, 8.053, 21.888], [5.233, 4.556, 21.883], [4.98, 1.076, 19.772], [7.044, 0.859, 15.999], [2.901, 5.82, 17.359], [3.891, 6.22, 19.108], [1.094, 6.303, 21.601], [2.43, 1.084, 19.371], [1.375, 4.278, 15.578], [10.816, 6.258, 17.269], [1.093, 2.804, 21.602], [6.144, 1.207, 17.759], [5.374, 4.763, 19.849], [9.84, 9.177, 17.531], [1.426, 8.053, 23.412], [2.571, 9.802, 22.986], [10.482, 4.553, 21.888], [7.113, 8.075, 16.354], [9.115, 8.056, 23.362], [9.115, 1.054, 23.36], [10.495, 8.219, 19.765], [9.06, 9.56, 19.35], [5.233, 1.057, 21.884], [1.174, 1.22, 17.56], [6.344, 9.806, 21.597], [10.044, 0.981, 19.463], [9.066, 6.307, 21.402], [8.901, 8.884, 14.509], [6.371, 2.359, 12.087], [8.488, 9.977, 16.095], [1.528, 8.19, 15.863], [4.365, 8.978, 15.36], [10.059, 0.862, 16.118], [5.872, 6.43, 18.083], [6.519, 6.528, 10.587], [5.302, 7.258, 14.351], [10.1, 2.901, 15.18], [7.436, 5.555, 16.378], [10.32, 3.046, 17.515], [8.904, 7.629, 12.292], [8.172, 4.778, 18.567], [1.334, 6.272, 15.22], [6.34, 3.777, 13.829], [4.807, 2.68, 17.604], [4.511, 1.129, 12.287], [2.538, 9.891, 13.33], [4.668, 2.431, 14.267], [3.659, 3.491, 15.836], [4.862, 9.965, 17.828]]}, "run_times": ["melt and quench of 2 cells with the learned potential PET-MAD, 64 runs (165 atoms): 2,067 to 12,737 s each on 4 vCPUs (AMD EPYC, Intel Xeon).", "r²SCAN relaxation in VASP, 128 runs (165 atoms): 1,001 to 4,158 s each on 16 vCPUs (AMD EPYC, Intel Xeon).", "HSE06 single point in VASP, 4 runs (165 atoms): 1,374 to 1,859 s each on 16 vCPUs (AMD EPYC, Intel Xeon)."]}